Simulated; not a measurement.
{"fragment": "NH3", "formula": "H3N", "face": "RuAl(100)", "about": "Part of a network of reactions for the thermal atomic layer deposition of RuAl on itself. The slab was cut from the crystal at rev-vdW-DF2's lattice (a = 2.993 Å), and is 8.8 Å thick, with its lowest 57% of atoms held and Al outermost. In rev-vdW-DF2 it had the lowest surface energy of 8 endings of 5 low-index faces that aren't polar, each in its smallest cell, at chemical potentials midway between those of the film's equilibria with its two neighbouring solids. In rev-vdW-DF2's tests of this slab with Cl, CO and an adatom, a finer k-mesh than the energies' moved an energy of adsorption by up to 0.02 eV (0.9%), a wider cell (where the site was the same) by 0.02 eV (0.9%), and more held layers by 0.02 eV (1.2%), where the percentages are of those energies' mean size.", "method": "Plane-wave PAW DFT. rev-vdW-DF2 made the structures and vibrations, from starts that learned potentials proposed, and r²SCAN+rVV10, optB88-vdW and RPBE are single points on those structures. optB88-vdW is close kin to rev-vdW-DF2, so their agreement shows little, and RPBE has no dispersion, so it binds large fragments too weakly. A star marks what is adsorbed. Each fragment is alone in its cell on a clean face, where a film that grows is crowded and rough. Energies are electronic, with no zero-point energy unless they say so. The slab is Al48Ru36, with its lowest 48 atoms held, in a cell of 1.07 nm² by 25 Å, with a dipole correction. Its k-mesh is 2×2 shifted for structures and 3×3 for energies, which are extrapolated from a Gaussian smearing of 0.2 eV. Each energy had a search for lower electronic states. rev-vdW-DF2's also tested for a magnet, and the other methods have spin only where it found one. Free molecules and solids were relaxed in rev-vdW-DF2 too, in cells and meshes of their own, and each method has one cutoff for them and the slab. Atoms count as bonded within 1.22 times the sum of their covalent radii plus 0.1 Å, and hollows of different stacking aren't told apart. Wavenumbers are with the slab held still, so by the reduced mass the stretch of a bond to one of its atoms is too low, by up to about half where that atom is much the lighter.", "search": "The learned potential PET-MAD relaxed 32 starts, which were made by docking it at random sites. It then tried 16 changes to the lowest. Another learned potential relaxed 96 more starts. DFT relaxed 1 of the proposed structures.", "known_errors": ["Against 9 binding energies of H, O and small molecules on Ru, Rh and Ir, derived from measurements, the mean absolute error was 0.33 eV (29% of the mean size) in rev-vdW-DF2, 0.49 (43%) in r²SCAN+rVV10, 0.33 (29%) in optB88-vdW and 0.29 (25%) in RPBE. In rev-vdW-DF2, all of them were too strong. RPBE's error is mostly that of NH₃ and two alkanes, which it binds too weakly or not at all. In rev-vdW-DF2, 7 differences between them of over 0.2 eV (0.61 on average) were 25% off, and 100% had the right sign. So rev-vdW-DF2 missed our pass mark (0.2 eV and 25%, with differences under 50% off and 85% right in sign). Trends between faces are barely tested. No measured case had a halogen, a precursor or a large ligand, or was on Mo or a compound.", "A random 75 early fragments were searched again, about three times as hard and from another seed. In rev-vdW-DF2 that found a state over 0.1 eV lower (3% of a mean formation energy) in 6 of them, by at most 0.8 eV. The larger ones among them had had about 50 to 65 starts on PET-MAD, where later ones have 112."], "adsorption_energy_eV": {"reaction": "NH3(g) → NH3*", "rev-vdW-DF2": -0.91, "r²SCAN+rVV10": -1.0, "optB88-vdW": -0.92, "RPBE": -0.57, "range": "0.43 eV, 51% of their mean size (0.09 eV without RPBE)", "signs": "agree"}, "desorption": {"about": "Whole, by detailed balance with an ideal gas, assuming that every collision sticks with no barrier, on 15 sites a nm². It may react sooner. The adsorbate's atoms vibrate harmonically on a rigid slab, with imaginary modes and those under 50 cm⁻¹ raised to that, which understates the entropy of what is loosely bound.", "°C": [200, 300, 400], "rev-vdW-DF2_zero_point_change_on_adsorbing_eV": 0.1, "free_energy_of_adsorption_at_10_Pa_eV": {"rev-vdW-DF2": [0.21, 0.42, 0.63], "r²SCAN+rVV10": [0.12, 0.33, 0.54], "optB88-vdW": [0.2, 0.42, 0.63], "RPBE": [0.55, 0.77, 0.98]}, "log10_rate_constant_per_s": {"rev-vdW-DF2": [6.5, 8.0, 9.0], "r²SCAN+rVV10": [5.5, 7.2, 8.3], "optB88-vdW": [6.4, 7.9, 8.9], "RPBE": [10.2, 11.0, 11.5], "range": [4.7, 3.8, 3.2], "range_without_RPBE": [1.0, 0.8, 0.7]}}, "in_rev-vdW-DF2": {"bonded": "N to 1 Al", "bonds_to_the_slab_Å": {"N1–Al(s)": [2.09]}, "own_bonds_Å": {"N1–H2": 1.03, "N1–H3": 1.02, "N1–H4": 1.03}, "bader_charge_e": -0.08, "bader_charges_e": {"N1": -1.21, "H2": 0.38, "H3": 0.38, "H4": 0.38}, "work_function_eV": {"clean": 3.36, "with_it": 2.62}, "largest_move_of_a_slab_atom_Å": 0.12, "wavenumbers_cm-1": "41 107 126 302 574 575 1179 1572 1586 3305 3420 3430", "structure_Å": "N1 0.00 0.00 2.21; H2 -0.49 0.83 2.56; H3 -0.44 -0.83 2.62; H4 0.97 0.04 2.53; Al(s) -0.04 -0.04 0.12"}, "run_times": ["a search for a fragment's poses with the learned potential PET-MAD (88 atoms): 112 s on 16 vCPUs (AMD EPYC).", "relaxations with a learned potential, and not DFT (88 atoms): 5 s on one shared H100.", "rev-vdW-DF2 relaxation of a slab, 2 runs (84 to 88 atoms): 28 to 142 s each on 16 vCPUs (AMD EPYC).", "rev-vdW-DF2 single point on a slab, with a search for lower electronic states, 3 runs (84 to 88 atoms): 19 to 309 s each on 16 vCPUs (AMD EPYC).", "r²SCAN+rVV10 single point on a slab, with a search for lower electronic states, 2 runs (84 to 88 atoms): 89 to 158 s each on 16 vCPUs (AMD EPYC).", "optB88-vdW single point on a slab, with a search for lower electronic states, 2 runs (84 to 88 atoms): 42 to 62 s each on 16 vCPUs (AMD EPYC).", "RPBE single point on a slab, with a search for lower electronic states, 2 runs (84 to 88 atoms): 21 to 29 s each on 16 vCPUs (AMD EPYC).", "rev-vdW-DF2 force constants of an adsorbate by finite differences in the DFT code (88 atoms): 352 s on 16 vCPUs (AMD EPYC)."]}